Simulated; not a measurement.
{"formula": "BeSiP2", "space_group": "I-42d", "property": "infrared spectrum", "method": {"name": "r²SCAN, from the harmonic vibrations at Γ and the Born charges", "program": "dft", "known_error": "In our tests of r²SCAN on 200 measured infrared and Raman lines of 41 crystals, half of the frequencies were within 1.6% and nine in ten within 7%, soft ones worst, but no intensity was compared with a measurement."}, "notes": ["By symmetry, the optical modes are A1 + 3B1, seen in Raman spectra alone; 3B2 + 6E, seen in both Raman and infrared spectra; and 2A2, seen in neither.", "The lines are at their harmonic, transverse frequencies. Stability away from Γ wasn't calculated. Only some are described one by one, mostly the strongest. Intensities are areas, averaged over directions and for a mole of the formula as it's written. A relative one has the largest as 100, and is null where symmetry forbids the line. Brackets give the direction of the field that is absorbed. Only the main shares of the kinetic energy are given. A line with no motion named may still stretch bonds.", "The remaining notes are on the crystal's structure and ground state.", "The gap in r²SCAN is typically 20 to 30% too narrow, by our tests."], "values": {"infrared_active_lines": 9, "strongest_line_cm-1": 581, "its_intensity_km_per_mol": 614, "total_intensity_km_per_mol": 1283, "highest_polar_longitudinal_frequency_cm-1": 617, "lines": [{"frequency_cm-1": 198, "symmetry": "E (⊥ c)", "relative_intensity": 0, "raman_active": true, "kinetic_energy": "P 62%, Si 29%"}, {"frequency_cm-1": 255, "symmetry": "B2 (∥ c)", "relative_intensity": 5, "raman_active": true, "kinetic_energy": "P 58%, Si 26%, Be 15%"}, {"frequency_cm-1": 466, "symmetry": "E (⊥ c)", "relative_intensity": 3, "raman_active": true, "kinetic_energy": "Si 65%, P 25%", "motion": "stretches Si–P"}, {"frequency_cm-1": 486, "symmetry": "E (⊥ c)", "relative_intensity": 17, "raman_active": true, "kinetic_energy": "Si 50%, P 37%", "motion": "stretches Si–P"}, {"frequency_cm-1": 491, "symmetry": "B2 (∥ c)", "relative_intensity": 17, "raman_active": true, "kinetic_energy": "P 55%, Si 42%", "motion": "stretches Si–P"}, {"frequency_cm-1": 539, "symmetry": "E (⊥ c)", "relative_intensity": 15, "raman_active": true, "kinetic_energy": "Be 79%, P 16%", "motion": "stretches Be–P"}, {"frequency_cm-1": 581, "symmetry": "E (⊥ c)", "relative_intensity": 100, "raman_active": true, "kinetic_energy": "Be 73%, P 23%", "motion": "stretches Be–P"}, {"frequency_cm-1": 593, "symmetry": "B2 (∥ c)", "relative_intensity": 50, "raman_active": true, "kinetic_energy": "Be 72%, P 24%", "motion": "stretches Be–P"}, {"frequency_cm-1": 595, "symmetry": "B1", "relative_intensity": null, "raman_active": true, "kinetic_energy": "Be 87%", "motion": "stretches Be–P"}], "all_absorbing_lines_cm-1": [198, 255, 255, 466, 486, 491, 539, 581, 593], "their_relative_intensities": [0, 2, 5, 3, 17, 17, 15, 100, 50]}, "structure": {"cell": {"a": 5.116, "c": 10.201}, "sites": [["Be", "4a", 0, 0, 0], ["Si", "4b", 0, 0, 0.5], ["P", "8d", 0.2366, 0.25, 0.125]], "relaxed_in": "r²SCAN", "starting_structure": "a calculated one from the Alexandria database"}, "ground_state": {"method": "r²SCAN", "program": "dft", "energy_above_hull_meV_per_atom": 0, "magnetic_order": "none"}, "notes_on_the_results": {"notes": ["The Born charges, as means over directions and each element's atoms, are 1.10 for Be, 2.01 for Si and −1.56 for P."]}, "run_times": {"this_property": ["r²SCAN DFPT Γ-point phonons, permittivity and Born charges with their ground state (8 atoms, 200 k-points, 480-point k-mesh for the field's response in a reduced basis): 1.9 min on 16 vCPUs (Intel Xeon)."]}}